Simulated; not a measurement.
{"formula": "CrTi2(PO4)3", "space_group": "C2/c", "property": "electric field gradients and quadrupole couplings", "method": {"name": "r²SCAN+U (U = 1 eV on Cr and 1.4 eV on Ti)", "program": "dft", "known_error": "In our tests on 74 crystals, none a known magnet or with a U, 83 quadrupole couplings lay typically 10% from the measured ones, but small ones can be far off, and in four salts with nearly degenerate d orbitals Fe's Mössbauer splittings were mostly 1.6 to 3 times too large."}, "notes": ["The gradients are for atoms at rest. Vzz is the tensor's principal value of largest size. A coupling is the size of eQVzz/h, for the isotope's tabulated quadrupole moment Q (Stone, IAEA, INDC(NDS)-0833, 2021). A site's number counts its element's sites in the structure's order.", "The gradients are those of the magnetic state, whose order, uneven filling of the orbitals or slight distortion can give a site a gradient or an asymmetry that the structure's symmetry forbids. Where it makes a site's atoms differ, the largest is given. An NQR line leaves out the hyperfine field of that order, which would split it.", "The remaining notes are on the crystal's structure and ground state.", "In our tests on oxides, the gap in r²SCAN with a U missed measured ones by 0.5 eV on average, and was about as often too wide as too narrow.", "r²SCAN+U can choose the wrong magnetic order, or give one to a crystal that really has none.", "With a U, an order of the d orbitals can distort a crystal far more than it really does."], "caution": "The crystal's structure or ground state is in some doubt; see the notes after the results.", "values": {"sites": {"Cr": {"Vzz_1e21_V_per_m2": 10.3, "asymmetry": 0.38, "isotope": "53Cr", "quadrupole_coupling_size_MHz": 37.4, "highest_NQR_line_MHz": 19.1}, "Ti": {"Vzz_1e21_V_per_m2": -4.59, "asymmetry": 0.33, "Vzz_axis": "at 69° to its shortest bond (to O)", "isotope": "49Ti", "quadrupole_coupling_size_MHz": 27.4, "highest_NQR_line_MHz": 5.81}, "P1": {"Vzz_1e21_V_per_m2": 1.15, "asymmetry": 0.53}, "P2": {"Vzz_1e21_V_per_m2": -1.02, "asymmetry": 0.77}, "O1": {"Vzz_1e21_V_per_m2": 9.57, "asymmetry": 0.08, "isotope": "17O", "quadrupole_coupling_size_MHz": 5.93, "highest_NQR_line_MHz": 1.78}, "O2": {"Vzz_1e21_V_per_m2": 9.66, "asymmetry": 0.05, "isotope": "17O", "quadrupole_coupling_size_MHz": 5.98, "highest_NQR_line_MHz": 1.79}, "O3": {"Vzz_1e21_V_per_m2": 9.54, "asymmetry": 0.54, "isotope": "17O", "quadrupole_coupling_size_MHz": 5.91, "highest_NQR_line_MHz": 1.69}, "O4": {"Vzz_1e21_V_per_m2": 9.57, "asymmetry": 0.04, "isotope": "17O", "quadrupole_coupling_size_MHz": 5.93, "highest_NQR_line_MHz": 1.78}, "O5": {"Vzz_1e21_V_per_m2": 9.42, "asymmetry": 0.46, "isotope": "17O", "quadrupole_coupling_size_MHz": 5.83, "highest_NQR_line_MHz": 1.68}, "O6": {"Vzz_1e21_V_per_m2": 9.59, "asymmetry": 0.68, "isotope": "17O", "quadrupole_coupling_size_MHz": 5.94, "highest_NQR_line_MHz": 1.65}}}, "structure": {"cell": {"a": 14.885, "b": 8.639, "c": 8.415, "beta": 124.34}, "sites": [["Cr", "4c", 0.25, 0.25, 0], ["Ti", "8f", 0.1053, 0.2494, 0.5676], ["P", "4e", 0, 0.5435, 0.25], ["P", "8f", 0.1451, 0.1076, 0.2402], ["O", "8f", 0.0353, 0.1553, 0.0627], ["O", "8f", 0.0578, 0.443, 0.4304], ["O", "8f", 0.0889, 0.3511, 0.7672], ["O", "8f", 0.1569, 0.1622, 0.4232], ["O", "8f", 0.1602, 0.0686, 0.756], ["O", "8f", 0.2333, 0.1821, 0.2204]], "relaxed_in": "r²SCAN+U (U = 1 eV on Cr and 1.4 eV on Ti)", "starting_structure": "a calculated one from the Materials Project"}, "ground_state": {"method": "r²SCAN+U", "program": "dft", "energy_above_hull_meV_per_atom": 40, "magnetic_order": "antiferromagnetic", "kind_of_order_is_decided_in_this_method": false}, "notes_on_the_results": {"notes": ["The remaining notes are on the crystal's structure and ground state.", "The crystal's relaxation began in space group R-3c with 36 atoms in the primitive cell, and didn't keep that symmetry.", "The magnetic order is undecided, since the lowest states are too close to rank with confidence.", "The electrons with a U may settle in several states, and this is the lowest that a search found in this cell."]}, "run_times": {"this_property": ["r²SCAN+U single point with electric field gradients (72 atoms, 54 k-points, spin-polarised): 1.9 min on 16 vCPUs (AMD EPYC)."]}}